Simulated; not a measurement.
{"formula": "Pt3Ge", "space_group": "I4/mcm", "property": "core-level shift in X-ray photoemission", "of": {"line": "Ge 3d", "reference": "germanium, in space group 227"}, "method": {"name": "r²SCAN without spin–orbit coupling, with a core electron lifted to the Fermi level on one atom in a supercell of 32 atoms, and the valence electrons relaxed (ΔSCF). Our own script subtracts the reference crystal's result", "program": "VASP 6.6.1, with our DFT code and pydefect 0.10.1 for a charged supercell's images", "known_error": "In our tests on 43 lines of metals it missed the measured shifts by 0.3 eV on average, and Pd's and Pt's in intermetallics were about 0.6 too high."}, "notes": ["The reference is counted from its valence band's top, so the shift is higher than it would be from its Fermi level, by up to its gap. The reference's hole is corrected for its periodic images, and that is subtracted with it.", "A positive shift is a higher binding energy than the reference's. The initial-state part is from the level's depth in the ground state, and the screening part is positive where the hole is screened less well than in the reference. Satellites, vibrations and surfaces are left out.", "The level's depth is from the crystal's own cell, and the screening part from two runs of the supercell with the same settings, with the hole and without. There the hole's atom is a species of its own, and the others may have softer PAW files.", "The reference was calculated at its measured structure.", "The remaining notes are on the crystal's structure and ground state.", "A real form can lie above another if it is made at high pressure or temperature. DFT can also misrank two forms, as r²SCAN puts rutile above anatase, and hcp Co above bcc."], "caution": "The crystal's structure or ground state is in some doubt; see the notes after the results.", "values": {"binding_energy_from_the_fermi_level_eV": 29.87, "binding_energy_shift_eV": 0.51, "initial_state_part_eV": 0.75, "screening_part_eV": -0.23, "counted_from": "the Fermi level", "reference_counted_from": "the valence band's top"}, "structure": {"cell": {"a": 5.531, "c": 7.989}, "sites": [["Pt", "4a", 0, 0, 0.25], ["Pt", "8h", 0.1914, 0.6914, 0], ["Ge", "4b", 0, 0.5, 0.25]], "relaxed_in": "r²SCAN", "starting_structure": "a calculated one from the Materials Project"}, "ground_state": {"method": "r²SCAN", "program": "our DFT code", "energy_above_hull_meV_per_atom": 13, "magnetic_order": "none"}, "notes_on_the_results": {"notes": ["The remaining notes are on the crystal's structure and ground state.", "Another structure of this formula, one built by analogy with a form of Pt₃Si, in space group C2/m, lies 11 meV per atom below the crystal.", "Spin–orbit coupling takes the ground state's density of states at the Fermi level from 0.17 to 0.20 per eV per atom."]}, "run_times": {"this_property": ["Our DFT code, r²SCAN DFPT permittivity and Born charges with their ground state (2 atoms, 9×9×9 k-mesh, 12×12×12 non-uniform k-mesh for the field's response in a reduced basis): 34 s on 4 vCPUs (Intel Xeon).", "pydefect, image-charge correction: 2 s on 4 vCPUs (AMD EPYC).", "Its runs, timed or not, include those on its reference."]}}